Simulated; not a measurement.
{"formula": "La5MgRe3O16", "space_group": "P-1", "property": "orbital make-up of the electronic states", "method": {"name": "r²SCAN, with Löwdin's projections of the states", "program": "our DFT code", "known_error": "In our tests on 61 crystals, our DFT code and VASP agreed within 0.05 eV on a centre and 1 point on a share nine times in ten, but another choice of orbitals often changes a share by 10 to 60% of itself, and typically moves a centre by 0.1 eV, or by 0.3 for an early metal's d and 0.7 for a metal's p."}, "notes": ["Our DFT code projects the states on free atoms' orbitals, made orthogonal by Löwdin's method, and our own script averages over energy, so counts and shares are approximate.", "A shell's centre is the mean energy of the middle 80% of its filled states, over all its element's atoms, and its marks are the means around their 10% and 90% points. Its count includes its share of the bonds, so a formally empty shell has one too.", "What a shell has below the lowest energy that is counted, as in the 2s bands of N, O and F, is left out, so its count can be short.", "Energies are from the valence-band top, and states are counted down to −12 eV. A shell may have gaps between its marks, so its centre is a mean and needn't be a level. Weight in a distant band can pull a mark far out, and the centre too.", "The shares of the highest filled and the lowest empty state are means over any states that are degenerate with them. Those within 0.3 eV can differ, since a flatter band nearby can outweigh that state.", "The rest of the states lies in shells that aren't named, such as most elements' outer s, or in no orbital, as between the atoms. Most metals' empty p shells aren't projected on, so their neighbours' counts and shares take in part of that weight.", "The d shell of La is wide enough to take in part of the neighbours' states, so its weight in the filled states can be too high.", "The f shell of La is empty in the free atom, so its count is mixed in from other states, and its weight in the filled states depends much on the projection.", "These states are calculated without spin–orbit coupling, which would split Re 5d.", "The remaining notes are on the crystal's structure and ground state.", "The magnetic orders were compared without spin–orbit coupling, which is strong on Re, and can change which is lowest.", "r²SCAN can choose the wrong magnetic order, or give one to a crystal that really has none."], "caution": "The crystal's structure or ground state is in some doubt; see the notes after the results.", "values": {"filled_shells": {"La 5d": {"electrons_per_atom": 1.1, "centre_eV": -4.96, "lower_mark_eV": -7.1, "upper_mark_eV": -2.8}, "La 4f": {"electrons_per_atom": 0.2, "centre_eV": -3.91, "lower_mark_eV": -6.1, "upper_mark_eV": -2.1}, "Re 5d": {"electrons_per_atom": 4.3, "centre_eV": -5.41, "lower_mark_eV": -7.5, "upper_mark_eV": -0.5}, "O 2p": {"electrons_per_atom": 4.8, "centre_eV": -4.48, "lower_mark_eV": -6.9, "upper_mark_eV": -2.8}}, "shares_within_0.3_eV_of_the_valence_band_top_percent": {"Re 5d": 55, "O 2p": 36, "La 5d": 5, "La 4f": 2, "the rest": 3}, "shares_within_0.3_eV_of_the_conduction_band_bottom_percent": {"Re 5d": 60, "O 2p": 29, "La 5d": 6, "La 4f": 2, "the rest": 2}, "shares_of_the_highest_filled_state_percent": {"Re 5d": 54, "O 2p": 38, "La 5d": 3, "La 4f": 3, "the rest": 2}, "shares_of_the_lowest_empty_state_percent": {"Re 5d": 59, "O 2p": 26, "La 5d": 11, "La 4f": 2, "the rest": 2}}, "structure": {"cell": {"a": 5.637, "b": 5.638, "c": 10.17, "alpha": 93.47, "beta": 93.28, "gamma": 90.87}, "sites": [["La", "1a", 0, 0, 0], ["La", "2i", 0.0325, 0.5066, 0.7036], ["La", "2i", 0.4857, 0.9738, 0.3036], ["Mg", "1h", 0.5, 0.5, 0.5], ["Re", "1b", 0, 0, 0.5], ["Re", "2i", 0.4447, 0.4439, 0.105], ["O", "2i", 0.0726, 0.0742, 0.6847], ["O", "2i", 0.1917, 0.28, 0.4639], ["O", "2i", 0.2249, 0.2207, 0.1749], ["O", "2i", 0.2289, 0.6956, 0.1341], ["O", "2i", 0.2961, 0.8002, 0.499], ["O", "2i", 0.2975, 0.7647, 0.8655], ["O", "2i", 0.3099, 0.3051, 0.935], ["O", "2i", 0.4581, 0.4577, 0.6987]], "relaxed_in": "r²SCAN", "starting_structure": "a measured one from the Crystallography Open Database"}, "ground_state": {"method": "r²SCAN", "program": "our DFT code", "energy_above_hull_meV_per_atom": 9, "magnetic_order": "antiferromagnetic"}, "notes_on_the_results": {"notes": ["The remaining notes are on the crystal's structure and ground state.", "Without a U, the gap in r²SCAN of a compound with moments on an open d shell can be several times too narrow."]}, "run_times": {"this_property": ["Our DFT code, r²SCAN single point with density of states (50 atoms, 48 k-points, 384-point k-mesh for the density of states, spin-polarised): 14 min on 16 vCPUs (AMD EPYC)."]}}